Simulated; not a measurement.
{"title": "HBr turning OH into H₂O, on bare amorphous Al₂O₃ (after 1 HBr)", "sort": "an anion's removal by an acid", "process": "chemical etching, by neutral molecules or atoms in a vacuum, with no ions, light or solvent", "equation": "*Al + *OH + HBr(g) → *Al–Br + H₂O(g)", "notation": "A star marks an atom that is bound to the rest of the solid, a dot a dangling bond, and (g) one molecule or atom in the gas. A cation is written with every halogen that touches it, shared ones included, and without its other anions, so that isn't its valence.", "surface": "bare amorphous Al₂O₃. The surface had already been through *Al + *O + HBr(g) → *Al–Br + *O–H. Each earlier step gave the lowest such product that a search found, whatever its barrier.", "molecules": ["HBr, hydrogen bromide"], "series": [{"series": "A molecule parts over two of the surface's atoms (the etchant: HBr; the proton's relay: none; the earlier steps: 1 × HBr on one anion; the atoms to which its halves are drawn: a cation and OH)", "what_changes": "the surface and its site", "here": "bare amorphous Al₂O₃; Al and OH"}, {"series": "A molecule parts over two of the surface's atoms (the etchant: HX; the proton's relay: none; the surface: bare amorphous Al₂O₃; the earlier steps: 1 × HX on one O; the atoms to which its halves are drawn: Al and OH)", "what_changes": "the halogen X", "here": "Br"}], "method": {"slab": "The slab was cut from a glass that the learned potential PET-MAD-S 1.6 quenched from the melt, and that r²SCAN+rVV10 relaxed to zero stress. Its lower part is held, and carries three split water molecules. That potential placed the water, and annealed the slab, and r²SCAN+rVV10 then chose among several forms. For this record DFT relaxed all but the 52 held atoms of the slab's 101 (Al₃₆H₇O₅₇Br), in a periodic cell of 10.36 by 10.70 Å at 90° (1.11 nm²) that is 27.5 Å high. The cell's sides and the held atoms' places were set beforehand, with our DFT code, another plane-wave PAW code.", "dft": "Plane-wave PAW DFT in VASP 6.6.1, with a cutoff of 500 eV, the Γ point alone, Gaussian smearing of 0.01 eV and a dipole correction. Each gas is one molecule in a box, at the same cutoff. The PAW datasets are VASP's Al, Br_GW, H_GW and O_GW_new, whose projectors are applied in real space on slabs. Structures were converged on r²SCAN+rVV10's own forces, to 0.03 eV/Å unless a doubt says otherwise, by our optimiser, in which a learned potential only chooses the next point. Each energy is then a single point from a fresh start, with its total moment held at a whole number. Where a closed shell on a slab had orbitals that polarise easily, or a narrow gap, a start with opposed moments was tried too, and a triplet if that won, if the gap was narrow or, in r²SCAN+rVV10, if one atom had filled and empty levels close together. A molecule with a small gap was tried at other total moments. Other methods began from r²SCAN+rVV10's moments, and on a slab kept an open shell's total. The lowest state is given, and that search can miss a lower one. The values in HSE06-D3(BJ), rev-vdW-DF2 and RPBE are such single points on r²SCAN+rVV10's structures, and not those methods' own minima or saddles. RPBE has no dispersion term, so can put a state that dispersion binds, as it does a large adsorbed molecule, far too high. Short launches in RPBE start each run, seed its spins, and print the charges of r²SCAN+rVV10's orbitals, which they then hold still. Their energies and forces, of which VASP can warn, aren't used. HSE06's exact exchange is on VASP's coarser grid (PRECFOCK = Fast), which by an estimate puts about 1% of such cases off by 0.02 to 0.05 eV, or over 10% of a small value.", "search": "Paths were searched with the potential PET-MAD (PET-MAD-S 1.6, learned from r²SCAN without spin), with D3(BJ) added. From 2 choices of reacting atoms it relaxed 98 poses with the bonds half made, tried to climb from 4 of them to saddles, and drove the bonds from 10 other starts, and found 10 paths, repeats included. 5 of the lowest paths were then tried in DFT. The record gives one that runs downhill from the gas if there is one, and otherwise the lowest, preferring those without side reactions. Each saddle has a negative curvature in DFT, and was followed down on both sides. A lower path, or another reaction altogether, may exist. Any barrier between the gas and the path's start wasn't searched for in DFT. Beside those counts, a second search from 26 new starts, with another learned potential, offered DFT two further paths. The lowest product was also sought by a second search, from new starts. DFT also relaxed an adsorbed form that an earlier search had met on this surface, for this step or another. That gave the adsorbed complex.", "zero_point_terms": "They are harmonic, from the vibrations of 13 atoms at and around the reacting bonds, with all the others held. DFT's are from central differences of 0.03 Å, which soften the turning of an X–H, so that a free H₂'s or HF's reads up to about 200i cm⁻¹. "}, "known_errors": ["This sort of step hasn't been checked against measurements. Where 17 saddles from the same search were set against experiments, mostly for small molecules on silicon and metals, r²SCAN+rVV10's energy from the gas was off by 0.38 eV on average (70% of their mean size), and too low in 16. These checks, and any counts of repeated searches, are from calculations in our DFT code, another code. The quickest 26 of 28 steps that were searched afresh in both codes had the same sort of outcome, though in one a search found only a part of the path. Their r²SCAN+rVV10 barriers and other energies differed by a mean 0.018 eV (under 2%), and by at most 0.05 eV but for two reaction energies (0.13 and 0.28 eV), whose searches probably found different products. The other 2 weren't compared.", "In a random 44 steps with a whole barrier, a harder search from another seed moved that by a mean 0.04 eV (3%), and lowered no highest saddle by over 0.05 eV, but in two it found only a barrier 0.3 or 0.5 eV (5 or 48%) higher. Of eight with a partial or stray path, it lowered one by 1.05 eV (75% of those barriers' mean). Of 11 with no barrier, it gave a saddle in one. ", "Energies are electronic ones, extrapolated to no smearing, with no zero-point, thermal or entropy terms and no spin–orbit coupling. They hold for this slab and coverage, and the slab's size wasn't varied for this case.", "A surface that earlier steps prepared may not be in its lowest form. "], "doubts": ["This is one patch of 1.1 nm² of one glass, whose sites differ from each other and from other patches'.", "Some of these results are doubtful; see the notes after them."], "reacting_bonds": {"mechanism_searched": "The molecule's Br goes to Al. Its H goes to OH, which leaves as H₂O.", "site_and_mechanism": "over two bonded atoms", "bonds_to_form": ["Al89–Br102", "O71–H103"], "bonds_to_break": ["Br102–H103"], "bonds_free_to_break_or_stay": ["O71–Al88", "O71–Al89"]}, "outcome": "One saddle was found on the path. The step's largest rise is from the adsorbed complex to the products apart. Once what leaves is taken away, Br102 moves by 2.1 Å and bonds to Al88. No path with both motions was calculated, and one may rise higher.", "values": [{"quantity": "barrier", "definition": "The energy of the saddle less that of the adsorbed complex. The path itself starts 0.17 eV above the latter, and no barrier between those two was calculated.", "eV": {"r²SCAN+rVV10": 0.66, "HSE06-D3(BJ)": 0.65, "rev-vdW-DF2": 0.73, "RPBE": 0.72}, "agreement": "The slab's 3 methods with dispersion span 0.08 eV, or 12% of r²SCAN+rVV10's value.", "zero_point_term_to_add_eV": {"r²SCAN+rVV10": -0.02}}, {"quantity": "saddle's energy from the gas", "definition": "The energy of the saddle less that of the reactants apart. It's negative where the saddle lies below the gas's level.", "eV": {"r²SCAN+rVV10": 0.06, "HSE06-D3(BJ)": 0.02, "rev-vdW-DF2": 0.1, "RPBE": 0.56}, "agreement": "The slab's 3 methods with dispersion agree on the sign, and span 0.08 eV. RPBE, without dispersion, has the same sign as r²SCAN+rVV10.", "zero_point_term_to_add_eV": {"r²SCAN+rVV10": 0.02}}, {"quantity": "reverse barrier", "definition": "The energy of the saddle less that of the path's end.", "eV": {"r²SCAN+rVV10": 0.06, "HSE06-D3(BJ)": 0.12, "rev-vdW-DF2": 0.04, "RPBE": 0.05}, "agreement": "The slab's 3 methods with dispersion span 0.08 eV.", "zero_point_term_to_add_eV": {"r²SCAN+rVV10": -0.1}}, {"quantity": "largest rise", "definition": "Each method's own largest rise from one state to a later one, between the reactants and the products, among the states that it calculated. In r²SCAN+rVV10 it's from the adsorbed complex to the products apart.", "eV": {"r²SCAN+rVV10": 1.09, "HSE06-D3(BJ)": 0.89, "rev-vdW-DF2": 1.08, "RPBE": 0.72}, "agreement": "The slab's 3 methods with dispersion span 0.20 eV, or 18% of r²SCAN+rVV10's value.", "zero_point_term_to_add_eV": {"r²SCAN+rVV10": 0.01}}, {"quantity": "adsorption energy", "definition": "The energy of the adsorbed complex less that of the reactants apart. It's negative where the gas binds, before it reacts. Only places near the reacting sites were searched.", "eV": {"r²SCAN+rVV10": -0.61, "HSE06-D3(BJ)": -0.63, "rev-vdW-DF2": -0.62, "RPBE": -0.16}, "agreement": "The slab's 3 methods with dispersion agree on the sign, and span 0.02 eV, or 3% of r²SCAN+rVV10's value. RPBE, without dispersion, has the same sign as r²SCAN+rVV10.", "zero_point_term_to_add_eV": {"r²SCAN+rVV10": 0.04}}, {"quantity": "reaction energy", "definition": "The energy of the products apart less that of the reactants apart. It's negative where the step releases energy. The surface after was relaxed from this path's end, and may not be in its lowest form.", "eV": {"r²SCAN+rVV10": 0.48, "HSE06-D3(BJ)": 0.26, "rev-vdW-DF2": 0.46, "RPBE": 0.47}, "agreement": "The slab's 3 methods with dispersion agree on the sign, and span 0.22 eV, or 46% of r²SCAN+rVV10's value. RPBE, without dispersion, has the same sign as r²SCAN+rVV10.", "zero_point_term_to_add_eV": {"r²SCAN+rVV10": 0.05}}, {"quantity": "reaction energy before anything leaves", "definition": "The energy of the path's end less that of the reactants apart.", "eV": {"r²SCAN+rVV10": -0.01, "HSE06-D3(BJ)": -0.1, "rev-vdW-DF2": 0.07, "RPBE": 0.5}, "agreement": "The slab's 3 methods with dispersion disagree on the sign, and span 0.17 eV.", "zero_point_term_to_add_eV": {"r²SCAN+rVV10": 0.12}}, {"quantity": "desorption energy of what leaves", "definition": "The energy of the products apart less that of the path's end. It includes the surface's relaxation afterwards, and no barrier to it was searched for.", "eV": {"r²SCAN+rVV10": 0.49, "HSE06-D3(BJ)": 0.36, "rev-vdW-DF2": 0.39, "RPBE": -0.03}, "agreement": "The slab's 3 methods with dispersion agree on the sign, and span 0.13 eV, or 27% of r²SCAN+rVV10's value.", "zero_point_term_to_add_eV": {"r²SCAN+rVV10": -0.07}}], "rate_constants": {"about": "log₁₀ of rates in s⁻¹ over one saddle at one site, by harmonic transition-state theory. Each takes its method's energies, and r²SCAN+rVV10's quantum vibrations of the atoms that the zero-point terms cover, with those under 50 cm⁻¹ raised to that. The spread is that of the methods with dispersion. It isn't the whole error, since tunnelling, other paths, anharmonic motion and the other atoms' entropy are left out. None is given where a barrier is too low for the theory, or from a molecule that the method binds by under 3kT. They haven't been checked against measurements, and aren't rates of growth or etching.", "tables": [{"of": "From the gas over the saddle. It's for a free site and an ideal gas at 1 Torr, and holds while adsorbed molecules mostly desorb again. None is given where they would mostly fill the site. The products lie above this saddle, so the whole step can be far slower.", "rates": [{"celsius": 25, "log10_per_second": {"r²SCAN+rVV10": 1.1, "HSE06-D3(BJ)": 1.6, "rev-vdW-DF2": 0.2, "RPBE": -7.5}, "spread_in_decades": 1.4}, {"celsius": 250, "log10_per_second": {"r²SCAN+rVV10": 1.5, "HSE06-D3(BJ)": 1.9, "rev-vdW-DF2": 1.1, "RPBE": -3.3}, "spread_in_decades": 0.8}, {"celsius": 600, "log10_per_second": {"r²SCAN+rVV10": 1.9, "HSE06-D3(BJ)": 2.1, "rev-vdW-DF2": 1.6, "RPBE": -1.0}, "spread_in_decades": 0.5}]}, {"of": "From the adsorbed complex over the saddle. The molecule can desorb instead, so this doesn't rank gases by how readily they react. The products lie above this saddle, so the whole step can be far slower.", "rates": [{"celsius": 25, "log10_per_second": {"r²SCAN+rVV10": 1.9, "HSE06-D3(BJ)": 2.1, "rev-vdW-DF2": 0.8, "RPBE": 0.9}, "spread_in_decades": 1.3}, {"celsius": 250, "log10_per_second": {"r²SCAN+rVV10": 6.6, "HSE06-D3(BJ)": 6.7, "rev-vdW-DF2": 5.9, "RPBE": null}, "spread_in_decades": 0.8}, {"celsius": 600, "log10_per_second": {"r²SCAN+rVV10": 9.1, "HSE06-D3(BJ)": 9.2, "rev-vdW-DF2": 8.7, "RPBE": null}, "spread_in_decades": 0.5}]}]}, "notes": ["A separate search over sites and conformers found no product of this equation alone that lies more than 0.05 eV below this path's."], "states": {"about": "All of these are r²SCAN+rVV10's, unless a key names another method. An atom's number is its place in the cell, and a bonded neighbour is any atom within about 1.3 times the sum of the covalent radii, which at a saddle can be a mere contact. Energies count from the surface before the step, with any arriving gas far away. An imaginary wavenumber is from DFT's curvature along a direction that the optimiser's model gave, so its size is roughly a lower limit. Stiff vibrations are the harmonic ones above 1300 cm⁻¹, of the atoms around the reacting bonds alone. A slab's gap and edges are those of the whole thin slab at its k-points, surface states and underside included, so they aren't the material's own. Where a molecule has no bound empty level, its LUMO is a state of its box. The dipole is the whole cell's, and is positive where its positive end is on top. Bader's charges are from VASP's smooth valence density, in basins that critic2 found, and in tests lay up to 0.23 e from those of our DFT code (about 6% of Si's, and 10% of H's). ", "in_order": [{"state": "the surface before the step", "is": "a minimum", "lengths_Å": {"O71–Al88": 1.82, "O71–Al89": 1.9}, "stiff_vibrations_per_cm": [3808], "bonded_neighbours_Å": {"O71": "H101 0.96, Al88 1.82, Al89 1.90", "Al88": "O82 1.71, O61 1.79, O71 1.82, Br100 2.27", "Al89": "O90 1.78, O56 1.78, O78 1.86, O81 1.89, O71 1.90"}, "bader_charges_e": {"O71": -1.48, "Al88": 2.45, "Al89": 2.51}, "gap_eV": {"r²SCAN+rVV10": 4.04, "HSE06-D3(BJ)": 4.83}, "band_edges_from_the_vacuum_eV": {"r²SCAN+rVV10": {"highest_filled": -7.17, "lowest_empty": -3.13}, "HSE06-D3(BJ)": {"highest_filled": -7.75, "lowest_empty": -2.92}}, "dipole_e_Å": -0.78}, {"state": "the arriving gas", "is": "a molecule of HBr", "lengths_Å": {"Br102–H103": 1.42}, "stiff_vibrations_per_cm": [2650], "bonded_neighbours_Å": {"Br102": "H103 1.42", "H103": "Br102 1.42"}, "bader_charges_e": {"Br102": -0.13, "H103": 0.13}, "homo_lumo_gap_eV": {"r²SCAN+rVV10": 6.77, "HSE06-D3(BJ)": 7.31}}, {"state": "the adsorbed complex", "is": "a minimum off the path, the lowest that was found with the gas whole, which may lie at another site", "energy_eV": -0.61, "lengths_Å": {"Br102–H103": 1.52, "Br102–Al75": 2.64, "H103–Br100": 2.09}, "stiff_vibrations_per_cm": [1703, 3812], "bonded_neighbours_Å": {"Al75": "O90 1.73, O77 1.76, O79 1.78, O67 1.99, Br102 2.64", "Br100": "Al88 2.35", "Br102": "H103 1.52, Al75 2.64", "H103": "Br102 1.52"}, "bader_charges_e": {"Al75": 2.47, "Br100": -0.7, "Br102": -0.35, "H103": 0.27, "sum over the atoms from the gas": -0.08}, "gap_eV": {"r²SCAN+rVV10": 4.38, "HSE06-D3(BJ)": 5.45}, "dipole_e_Å": -0.48, "other_bonds_since_the_reactants": "Al63–O77 and Al75–Br102 formed"}, {"state": "the path's start", "is": "a minimum", "energy_eV": -0.43, "lengths_Å": {"Al89–Br102": 3.24, "O71–H103": 2.78, "Br102–H103": 1.46, "O71–Al88": 1.8, "O71–Al89": 1.91}}, {"state": "the saddle", "is": "a saddle", "energy_eV": 0.06, "lengths_Å": {"Al89–Br102": 2.67, "O71–H103": 1.25, "Br102–H103": 1.66, "O71–Al88": 1.84, "O71–Al89": 2.22}, "angles_deg": {"H103–Br102–Al89": 59, "O71–Al89–Br102": 70, "Br102–H103–O71": 152, "Al88–O71–H103": 121, "Al89–O71–H103": 79}, "imaginary_wavenumber_per_cm": 325, "stiff_vibrations_per_cm": [3646], "bonded_neighbours_Å": {"O71": "H101 0.97, H103 1.25, Al88 1.84, Al89 2.22", "Al88": "O82 1.69, O61 1.78, O71 1.84, Br100 2.25", "Al89": "O90 1.77, O56 1.85, O81 1.85, O78 1.86, O71 2.22, Br102 2.67", "Br102": "H103 1.66, Al89 2.67", "H103": "O71 1.25, Br102 1.66"}, "bader_charges_e": {"O71": -1.42, "Al88": 2.44, "Al89": 2.5, "Br102": -0.56, "H103": 0.47}, "gap_eV": {"r²SCAN+rVV10": 4.07, "HSE06-D3(BJ)": 4.85}, "dipole_e_Å": -1.04}, {"state": "the path's end", "is": "a minimum", "energy_eV": -0.01, "lengths_Å": {"Al89–Br102": 2.49, "O71–H103": 1.04, "Br102–H103": 1.94, "O71–Al88": 1.84, "O71–Al89": 2.61}, "stiff_vibrations_per_cm": [1472, 2420, 3644], "bonded_neighbours_Å": {"O71": "H101 0.97, H103 1.04, Al88 1.84", "Al88": "O82 1.69, O61 1.79, O71 1.84, Br100 2.24", "Al89": "O90 1.77, O81 1.83, O78 1.86, O56 1.90, Br102 2.49", "Br102": "Al89 2.49", "H103": "O71 1.04"}, "bader_charges_e": {"O71": -1.44, "Al88": 2.44, "Al89": 2.48, "Br102": -0.71, "H103": 0.64}, "gap_eV": {"r²SCAN+rVV10": 3.83, "HSE06-D3(BJ)": 4.62}, "dipole_e_Å": -1.08}, {"state": "the surface after the step", "is": "a minimum", "lengths_Å": {"Al89–Br102": 2.54}, "bonded_neighbours_Å": {"Al88": "O82 1.70, O61 1.80, Br100 2.27, Br102 2.37", "Al89": "O90 1.77, O56 1.79, O81 1.84, O78 1.85, Br102 2.54", "Br102": "Al88 2.37, Al89 2.54"}, "bader_charges_e": {"Al88": 2.41, "Al89": 2.48, "Br102": -0.78}, "gap_eV": {"r²SCAN+rVV10": 4.07, "HSE06-D3(BJ)": 4.85}, "band_edges_from_the_vacuum_eV": {"r²SCAN+rVV10": {"highest_filled": -7.36, "lowest_empty": -3.29}, "HSE06-D3(BJ)": {"highest_filled": -7.92, "lowest_empty": -3.07}}, "dipole_e_Å": -0.89, "other_bonds_since_the_reactants": "Al88–Br102 formed"}, {"state": "the leaving gas", "is": "a molecule of H₂O", "lengths_Å": {"O71–H103": 0.96}, "stiff_vibrations_per_cm": [1636, 3785, 3888], "bonded_neighbours_Å": {"O71": "H101 0.96, H103 0.96", "H103": "O71 0.96"}, "bader_charges_e": {"O71": -1.25, "H103": 0.62}, "homo_lumo_gap_eV": {"r²SCAN+rVV10": 7.2, "HSE06-D3(BJ)": 7.96}}]}, "structures": {"about": "Positions in Å of the reacting groups and the atoms that hold them, with the vacuum along +z. The minima and saddles are r²SCAN+rVV10's. The slab is periodic in its plane, so two bonded atoms may be printed a cell apart.", "the path's start": "O56 8.52 5.84 13.50; O61 11.08 5.58 14.83; O71 8.82 6.89 15.96; O78 6.46 7.07 14.88; O81 6.08 4.64 14.89; O82 11.52 8.14 15.50; Al88 10.62 6.81 16.03; Al89 7.66 5.66 15.08; O90 8.72 4.27 15.42; Br100 10.97 6.06 18.19; H101 8.40 7.36 16.70; Br102 7.20 5.31 18.26; H103 8.65 5.43 18.32", "the saddle": "O56 8.52 5.85 13.54; O61 11.12 5.58 14.83; O71 9.01 7.04 16.08; O78 6.51 7.07 14.85; O81 6.06 4.62 14.85; O82 11.55 8.16 15.49; Al88 10.83 6.77 16.13; Al89 7.61 5.60 15.13; O90 8.75 4.28 15.43; Br100 11.39 5.96 18.15; H101 8.83 7.94 15.77; Br102 7.04 5.85 17.73; H103 8.28 6.73 17.05", "the path's end": "O56 8.52 5.88 13.57; O61 11.12 5.62 14.85; O71 9.16 7.32 16.19; O78 6.50 7.05 14.83; O81 6.03 4.59 14.83; O82 11.63 8.19 15.54; Al88 10.93 6.80 16.18; Al89 7.55 5.55 15.17; O90 8.76 4.28 15.41; Br100 11.45 5.90 18.17; H101 9.03 8.21 15.82; Br102 7.11 5.85 17.60; H103 8.48 7.06 16.93"}, "notes_on_the_results": {"doubts": ["In the adsorbed complex, from which the barrier counts, the gas is bonded to Al75 and not to the reacting site. It binds there by 0.61 eV in r²SCAN+rVV10, so much of that value may be its release, and not the reaction's own barrier."]}, "run_times": ["search for the lowest product with the learned potential PET-MAD and D3(BJ), 2 runs (101 to 103 atoms): 294 to 388 s each on 16 vCPUs (AMD EPYC).", "r²SCAN+rVV10 relaxation in VASP, with the learned potential PET-MAD choosing the steps, 13 runs (99 to 103 atoms): 158 to 557 s each on 32 vCPUs (AMD EPYC, Intel Xeon).", "r²SCAN+rVV10 single point in VASP, after a rough start in RPBE, 16 runs (99 to 103 atoms): 153 to 382 s each on 32 vCPUs (AMD EPYC, Intel Xeon).", "r²SCAN+rVV10 relaxation of a molecule in VASP, with the learned potential PET-MAD choosing the steps, 2 runs (2 to 3 atoms): 61 to 101 s each on 8 vCPUs (AMD EPYC, Intel Xeon).", "r²SCAN+rVV10 single point of a molecule in VASP, after a rough start in RPBE, 2 runs (2 to 3 atoms): 95 s each on 8 vCPUs (AMD EPYC, Intel Xeon).", "relaxations with the learned potential PET-MAD and D3(BJ), 2 runs (100 to 101 atoms): 151 to 164 s each on 8 vCPUs (Intel Xeon).", "search for the step's paths with the learned potential PET-MAD and D3(BJ) (103 atoms): 3,149 s on 16 vCPUs (AMD EPYC).", "starts for a second search with the learned potential PET-MAD and D3(BJ) (103 atoms): 207 s on 8 vCPUs (Intel Xeon).", "searches for saddles and their ends with a learned potential, and not DFT (103 atoms): 40 s on one shared H100.", "single points on a second search's paths with the learned potential PET-MAD and D3(BJ) (103 atoms): 129 s on 4 vCPUs (Intel Xeon).", "r²SCAN+rVV10 search for saddles and their ends in VASP, with the learned potential PET-MAD choosing the steps (103 atoms): 3,322 s on 32 vCPUs (Intel Xeon).", "first guesses at the step's saddles with the learned potential PET-MAD and D3(BJ) (103 atoms): 274 s on 16 vCPUs (AMD EPYC).", "relaxations with a learned potential, and not DFT (100 atoms): 8 s on one shared H100.", "checks of the proposed structures with the learned potential PET-MAD and D3(BJ) (103 atoms): 55 s on 8 vCPUs (AMD EPYC).", "rev-vdW-DF2 single point of a molecule in VASP, after a rough start in RPBE, 2 runs (2 to 3 atoms): 32 to 211 s each on 8 vCPUs (AMD EPYC).", "RPBE single point of a molecule in VASP, after a rough start in RPBE, 2 runs (2 to 3 atoms): 15 to 89 s each on 8 vCPUs (AMD EPYC).", "HSE06-D3(BJ) single point of a molecule in VASP, after a rough start in RPBE, 2 runs (2 to 3 atoms): 23 to 31 s each on 8 vCPUs (AMD EPYC, Intel Xeon).", "rev-vdW-DF2 single point in VASP, after a rough start in RPBE, 5 runs (100 to 103 atoms): 105 to 204 s each on 16 vCPUs (AMD EPYC, Intel Xeon).", "RPBE single point in VASP, after a rough start in RPBE, 5 runs (100 to 103 atoms): 84 to 155 s each on 16 vCPUs (AMD EPYC, Intel Xeon).", "HSE06-D3(BJ) single point in VASP, after a rough start in RPBE, 5 runs (100 to 103 atoms): 264 to 597 s each on 32 vCPUs (AMD EPYC, Intel Xeon).", "r²SCAN+rVV10 force constants by finite differences in VASP, 5 runs (100 to 103 atoms): 2,797 to 6,917 s each on 32 vCPUs (AMD EPYC, Intel Xeon).", "r²SCAN+rVV10 force constants by finite differences in VASP, 2 runs (2 to 3 atoms): 238 to 545 s each on 8 vCPUs (AMD EPYC, Intel Xeon)."]}